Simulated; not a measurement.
{"material": "amorphous SiO₂/largely crystalline HfO₂ with an oxide layer of 75% Dy and 25% Na", "family": "dipole layers between amorphous silica and largely crystalline hafnia", "design": {"dopant": "Na", "codopant": "Dy", "share": 75}, "added_cations_1e14_per_cm2": {"Dy": 5.44, "Na": 1.81}, "method": "Learned potentials made this structure. NEP89 quenched the two films, and PET-MAD relaxed them, and then, with every mass set to 25 u, melted the middle of the stack at 5000 K, held it at 3200 K for 4.5 ps, cooled it to 1400 K in 9 ps and then to 100 K, and relaxed it. r²SCAN in our DFT code at 500 eV (PAW, Γ point, dipole correction) then relaxed it for up to 12 steps, towards 0.12 eV/Å. Atoms tagged 0 stayed where the potentials put them, and those tagged 2 moved as one body. The undoped stacks' and crystalline oxides' values were calculated beforehand in our DFT code, with the same PAW files. A threshold shift is the vacuum step of a blank, which is the same stack with a layer of HfO₂, less this stack's. The learned potential is poor for open 4f shells, so it melted Y in place of Dy, and only the DFT relaxation tells the two apart. There Dy is trivalent, with its 4f electrons held in the core, so their levels are left out of the gap.", "check_against_measurements": "This method missed its check: for six elements, differences between mean shifts were 0.32 V off, where 0.25 was allowed and predicting no change gives 0.44. That supports a large change's direction, and not its size. The other quantities are unchecked. Measured with Dy alone, in other stacks: about −0.25 V from a 1 nm cap, of which an unknown share reached the interface (Van Elshocht et al., Journal of Vacuum Science and Technology B 27, 209, 2009). No measured shift was compared for Na.", "limits": "There is no silicon channel, gate metal or fixed charge, and the layer was put at the interface by hand. The potentials have no explicit long-range electrostatics. PET-MAD's energies favour large dipoles more than r²SCAN's do, so it probably exaggerates differences between layers. The slab's free faces can set its gap. The melt's height is fixed by an assumed volume for each oxide, which the added thickness mostly repeats.", "note": "This is one small glass. Its step scatters from glass to glass by 0.6 to 1.2 V, depending on the layer, so only the mean of many is a prediction. A state's shares are as our DFT code divides it among the atoms, and another division would give other shares.", "caution": "Some of these results are doubtful; see the notes after them.", "zero_of_the_shifts": "The blank only adds HfO₂ to HfO₂, which should shift nothing, yet its vacuum step lies 0.26 ± 0.05 V from that of the stack with no layer, for an unknown cause. So the zero of these shifts is unsure by about that much, and those from the blank were mostly more negative than the measured ones.", "threshold_shift_of_all_cells_V": {"mean": -0.84, "standard_error": 0.089, "cells": 127, "mean_from_the_stack_with_no_layer": -0.579}, "r2SCAN": {"vacuum_step_hafnia_less_silica_eV": -0.993, "slab_gap_eV": 4.539, "highest_filled_state_shares": {"Si": 0.0, "O": 0.95, "Hf": 0.05, "Dy": 0.0, "Na": 0.0}, "lowest_empty_state_shares": {"Si": 0.02, "O": 0.49, "Hf": 0.44, "Dy": 0.03, "Na": 0.02}, "threshold_shift_V": -0.802, "largest_force_left_eV_per_angstrom": 0.062, "dopants": {"Dy": {"effective_coordination_number": 5.41, "oxygen_bond_angstrom": 2.259, "share_of_its_oxygens_on_Si": 0.35, "share_of_its_oxygens_on_Hf": 0.61}, "Na": {"effective_coordination_number": 4.33, "oxygen_bond_angstrom": 2.441, "share_of_its_oxygens_on_Si": 0.7, "share_of_its_oxygens_on_Hf": 0.2}}, "Si_O_Si_bridges": 43, "oxygens_on_one_Si": 10, "O_O_bonds": 0}, "structure_from_the_learned_potentials": {"cell_angstrom": [10.5, 10.5, 29.0], "elements": "Si O O Si O O Si O O O O O O O O O O O Si Si O Si O O O O Si Si O O Si O O Si Si O Si O Si Si O O O O Si Si O O O O O O O Si Si O O O Si Si Si O O Si O O O Si O O O Si O O O O Hf O O O O Hf O O O O Hf O O O O O O Hf O Hf O O Hf O O O O Hf Hf Hf Hf Hf O Hf Hf Hf Hf O Hf Hf Hf O Hf O O O O Hf O Hf O O O O O O O O O O Hf O O Hf O Hf O O Dy O Dy O O Na Dy Dy O O Na O O O Dy O O Dy", "tags": "001001101000110110010000100110111011001001111000011011011100100101110101111211211112112222121222212212221121211121221122111221112212122211222112111111111111111111", "positions_angstrom": [[9.808, 4.388, 6.089], [6.827, 3.411, 7.883], [0.346, 8.515, 13.556], [0.954, 9.727, 6.536], [6.502, 7.398, 5.54], [4.85, 6.728, 10.012], [3.001, 4.505, 9.239], [2.878, 5.903, 8.445], [8.318, 7.377, 9.901], [0.759, 0.532, 5.55], [5.803, 4.938, 6.092], [9.678, 7.114, 7.544], [4.915, 5.91, 12.631], [3.932, 1.855, 12.136], [9.866, 4.404, 7.704], [3.289, 8.531, 9.211], [10.496, 0.953, 11.699], [4.779, 7.23, 7.377], [6.358, 0.833, 6.524], [0.065, 10.174, 10.685], [8.28, 4.0, 5.694], [10.03, 7.358, 5.981], [0.396, 3.266, 5.596], [7.738, 0.859, 7.423], [6.005, 4.458, 10.435], [0.888, 8.255, 5.855], [6.811, 3.658, 6.286], [9.665, 7.082, 10.761], [4.498, 10.063, 11.056], [4.859, 0.7, 7.24], [10.459, 4.352, 9.229], [6.27, 5.157, 15.48], [3.379, 4.778, 10.801], [3.263, 0.778, 7.675], [5.801, 3.336, 9.251], [0.762, 5.682, 17.934], [3.914, 7.117, 8.72], [10.159, 9.804, 7.558], [7.492, 1.632, 13.243], [6.037, 6.415, 6.735], [4.265, 3.652, 8.702], [0.038, 3.36, 12.642], [5.77, 1.889, 10.073], [1.534, 3.839, 9.208], [6.377, 3.526, 15.382], [0.844, 1.93, 6.401], [7.196, 6.24, 7.894], [6.655, 10.052, 5.543], [10.175, 5.834, 5.414], [6.23, 0.762, 12.589], [10.405, 5.825, 9.988], [2.39, 1.992, 6.964], [1.698, 10.022, 10.65], [5.126, 1.103, 11.396], [7.415, 8.677, 5.937], [10.283, 8.579, 10.836], [9.753, 3.203, 10.128], [3.26, 0.808, 9.257], [9.21, 0.554, 8.07], [8.287, 7.394, 8.312], [9.755, 2.451, 11.603], [6.299, 2.237, 5.68], [8.869, 8.301, 5.293], [3.187, 9.895, 10.078], [10.222, 1.77, 7.601], [9.379, 6.645, 12.281], [8.208, 2.179, 11.905], [4.866, 5.486, 11.096], [7.6, 8.695, 7.58], [9.378, 0.238, 9.651], [2.43, 9.941, 7.204], [9.968, 7.14, 13.714], [0.451, 6.03, 14.425], [8.904, 7.8, 17.677], [6.471, 5.335, 20.066], [6.295, 8.998, 23.696], [6.566, 3.961, 18.437], [2.708, 5.651, 19.896], [2.796, 9.001, 23.698], [9.794, 0.341, 20.054], [9.687, 8.099, 20.018], [9.957, 9.493, 18.396], [1.159, 1.319, 14.777], [4.541, 6.596, 21.693], [7.005, 3.0, 13.993], [3.773, 7.603, 18.114], [4.54, 2.598, 23.27], [9.793, 6.56, 23.654], [1.043, 9.32, 21.884], [2.793, 3.746, 23.707], [2.726, 3.792, 13.737], [6.291, 1.305, 23.64], [3.166, 2.369, 18.791], [2.794, 10.435, 22.164], [1.035, 1.35, 21.684], [6.295, 10.436, 22.167], [4.539, 1.345, 21.684], [2.185, 8.138, 15.753], [9.794, 10.44, 22.17], [9.795, 9.003, 23.702], [9.757, 5.486, 20.005], [4.544, 9.318, 21.878], [8.044, 1.349, 21.688], [4.545, 7.852, 23.274], [1.331, 9.762, 14.764], [7.843, 1.145, 19.548], [1.041, 2.598, 23.274], [2.637, 4.284, 18.213], [6.288, 3.746, 23.697], [0.858, 6.849, 19.638], [8.127, 6.844, 19.496], [9.779, 4.189, 18.189], [8.046, 7.852, 23.275], [6.394, 7.483, 18.68], [6.291, 5.186, 22.173], [2.792, 5.187, 22.18], [4.734, 6.548, 19.412], [8.063, 5.39, 17.894], [1.044, 7.854, 23.279], [9.791, 1.307, 23.645], [4.688, 4.842, 18.244], [4.498, 10.432, 17.588], [6.013, 2.274, 19.26], [9.793, 5.19, 22.181], [8.046, 6.598, 21.692], [3.945, 8.837, 16.524], [1.112, 8.312, 18.349], [6.285, 10.43, 20.064], [8.044, 4.072, 21.887], [8.047, 9.321, 21.882], [8.436, 3.028, 19.116], [2.794, 6.559, 23.65], [8.84, 7.3, 14.879], [2.789, 1.304, 23.635], [1.042, 4.073, 21.892], [6.296, 6.556, 23.645], [4.533, 0.833, 19.301], [0.902, 3.367, 19.07], [4.539, 4.069, 21.882], [8.041, 2.6, 23.274], [9.791, 3.749, 23.706], [1.326, 1.451, 19.52], [2.771, 0.099, 20.062], [1.039, 6.601, 21.696], [0.787, 3.853, 14.61], [3.378, 10.125, 14.786], [7.203, 7.042, 16.312], [0.614, 0.709, 17.904], [8.371, 0.816, 14.287], [5.267, 8.605, 13.178], [0.324, 7.245, 16.402], [4.044, 5.174, 14.679], [8.361, 0.258, 17.838], [10.006, 3.349, 16.409], [2.143, 3.106, 11.652], [2.522, 4.571, 16.298], [5.356, 7.919, 15.524], [7.08, 2.971, 16.713], [9.495, 1.18, 16.092], [10.396, 9.552, 16.157], [4.806, 3.111, 15.314], [3.46, 1.78, 14.271]]}, "structure_after_r2SCAN": {"cell_angstrom": [10.5, 10.5, 29.0], "elements": "Si O O Si O O Si O O O O O O O O O O O Si Si O Si O O O O Si Si O O Si O O Si Si O Si O Si Si O O O O Si Si O O O O O O O Si Si O O O Si Si Si O O Si O O O Si O O O Si O O O O Hf O O O O Hf O O O O Hf O O O O O O Hf O Hf O O Hf O O O O Hf Hf Hf Hf Hf O Hf Hf Hf Hf O Hf Hf Hf O Hf O O O O Hf O Hf O O O O O O O O O O Hf O O Hf O Hf O O Dy O Dy O O Na Dy Dy O O Na O O O Dy O O Dy", "tags": "001001101000110110010000100110111011001001111000011011011100100101110101111211211112112222121222212212221121211121221122111221112212122211222112111111111111111111", "positions_angstrom": [[9.808, 4.388, 6.089], [6.827, 3.411, 7.883], [0.31, 8.558, 13.456], [0.954, 9.727, 6.536], [6.502, 7.398, 5.54], [4.868, 6.729, 9.99], [3.006, 4.508, 9.234], [2.878, 5.903, 8.445], [8.307, 7.363, 9.897], [0.759, 0.532, 5.55], [5.803, 4.938, 6.092], [9.678, 7.114, 7.544], [4.929, 5.945, 12.597], [3.796, 1.889, 11.984], [9.866, 4.404, 7.704], [3.287, 8.531, 9.21], [10.488, 0.931, 11.691], [4.779, 7.23, 7.377], [6.358, 0.833, 6.524], [0.068, 10.155, 10.673], [8.28, 4.0, 5.694], [10.03, 7.358, 5.981], [0.396, 3.266, 5.596], [7.738, 0.859, 7.423], [6.011, 4.453, 10.43], [0.888, 8.255, 5.855], [6.811, 3.658, 6.286], [9.672, 7.064, 10.718], [4.502, 10.077, 11.04], [4.859, 0.7, 7.24], [10.467, 4.332, 9.217], [6.26, 5.262, 15.374], [3.387, 4.798, 10.788], [3.263, 0.778, 7.675], [5.801, 3.339, 9.242], [0.751, 5.776, 17.792], [3.914, 7.117, 8.72], [10.159, 9.804, 7.558], [7.449, 1.709, 13.176], [6.037, 6.415, 6.735], [4.265, 3.652, 8.702], [-0.05, 3.35, 12.626], [5.757, 1.885, 10.037], [1.544, 3.834, 9.194], [6.406, 3.643, 15.228], [0.844, 1.93, 6.401], [7.196, 6.24, 7.894], [6.655, 10.052, 5.543], [10.175, 5.834, 5.414], [6.095, 0.916, 12.62], [10.413, 5.807, 9.96], [2.39, 1.992, 6.964], [1.704, 10.011, 10.668], [5.058, 1.152, 11.352], [7.415, 8.677, 5.937], [10.309, 8.551, 10.753], [9.773, 3.168, 10.097], [3.242, 0.806, 9.253], [9.21, 0.554, 8.07], [8.287, 7.394, 8.312], [9.723, 2.419, 11.57], [6.299, 2.237, 5.68], [8.869, 8.301, 5.293], [3.184, 9.894, 10.076], [10.222, 1.77, 7.601], [9.362, 6.637, 12.228], [8.168, 2.106, 11.784], [4.879, 5.494, 11.074], [7.6, 8.695, 7.58], [9.375, 0.225, 9.646], [2.43, 9.941, 7.204], [9.955, 7.173, 13.636], [0.454, 6.087, 14.349], [8.88, 7.901, 17.554], [6.45, 5.436, 19.913], [6.27, 9.112, 23.548], [6.542, 4.066, 18.285], [2.687, 5.748, 19.763], [2.772, 9.115, 23.55], [9.778, 0.453, 19.914], [9.67, 8.206, 19.888], [9.938, 9.594, 18.276], [1.154, 1.41, 14.694], [4.517, 6.709, 21.546], [7.108, 3.157, 13.858], [3.741, 7.696, 17.98], [4.515, 2.711, 23.122], [9.768, 6.673, 23.507], [1.018, 9.434, 21.737], [2.768, 3.86, 23.559], [2.707, 3.872, 13.633], [6.266, 1.418, 23.493], [3.139, 2.468, 18.671], [2.769, 10.549, 22.016], [1.011, 1.464, 21.537], [6.27, 10.55, 22.02], [4.514, 1.459, 21.536], [2.145, 8.243, 15.632], [9.77, 10.553, 22.023], [9.77, 9.117, 23.554], [9.734, 5.598, 19.855], [4.52, 9.432, 21.731], [8.019, 1.462, 21.54], [4.52, 7.965, 23.126], [1.302, 9.852, 14.632], [7.813, 1.259, 19.404], [1.016, 2.711, 23.127], [2.609, 4.361, 18.103], [6.263, 3.86, 23.549], [0.847, 6.947, 19.496], [8.114, 6.949, 19.354], [9.759, 4.288, 18.062], [8.021, 7.966, 23.127], [6.372, 7.564, 18.516], [6.267, 5.3, 22.026], [2.767, 5.301, 22.032], [4.709, 6.64, 19.262], [8.051, 5.488, 17.738], [1.019, 7.968, 23.132], [9.767, 1.421, 23.497], [4.659, 4.942, 18.091], [4.446, 10.545, 17.44], [5.986, 2.373, 19.084], [9.769, 5.303, 22.033], [8.022, 6.712, 21.544], [3.906, 8.937, 16.386], [1.089, 8.412, 18.212], [6.257, 10.539, 19.915], [8.019, 4.186, 21.74], [8.023, 9.434, 21.734], [8.401, 3.141, 18.982], [2.769, 6.672, 23.503], [8.827, 7.349, 14.79], [2.764, 1.418, 23.488], [1.018, 4.187, 21.745], [6.272, 6.67, 23.497], [4.506, 0.935, 19.156], [0.873, 3.465, 18.962], [4.514, 4.183, 21.734], [8.017, 2.714, 23.126], [9.766, 3.862, 23.559], [1.299, 1.55, 19.384], [2.749, 0.196, 19.917], [1.015, 6.714, 21.549], [0.78, 3.911, 14.554], [3.353, 10.196, 14.63], [7.166, 7.142, 16.204], [0.596, 0.81, 17.768], [8.29, 0.856, 14.215], [5.15, 8.67, 13.126], [0.283, 7.353, 16.287], [4.022, 5.246, 14.601], [8.342, 0.359, 17.708], [9.984, 3.411, 16.313], [2.045, 3.19, 11.605], [2.5, 4.577, 16.184], [5.306, 7.999, 15.404], [7.068, 3.059, 16.566], [9.47, 1.263, 15.985], [10.373, 9.648, 16.027], [4.848, 3.198, 15.1], [3.446, 1.858, 14.141]]}, "notes_on_the_results": {"known_limit": "Where our DFT code holds a lanthanide's 4f shell in the core, it uses pslibrary's PAW files with an added f projector. That projector was set by agreement with VASP, so a repeat in VASP isn't wholly independent. "}, "run_times": ["melt and quench of 2 cells with the learned potential PET-MAD, 64 runs (162 atoms): 2,286 to 7,151 s each on 4 vCPUs (AMD EPYC, Intel Xeon).", "r²SCAN relaxation in our DFT code, 127 runs (162 atoms): 120 to 1,140 s each on 16 vCPUs (AMD EPYC, Intel Xeon).", "HSE06 single point in our DFT code, 4 runs (162 atoms): 818 to 1,476 s each on 16 vCPUs (Intel Xeon)."]}